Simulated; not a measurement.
{"formula": "Sr2CaMgSe4", "space_group": "P2/m", "property": "effective masses", "method": {"name": "r²SCAN+rVV10 without spin–orbit coupling or phonons, as the bare bands' conductivity masses, averaged over each edge's carriers at 300 K", "program": "The DFT code and BoltzTraP2 26.3.1", "known_error": "In our tests against HSE06 with spin–orbit coupling, r²SCAN's mean masses were 8% off for the electrons of 12 semiconductors and 13% off for the holes of nine, which were mostly too light."}, "notes": ["A carrier's mass is the harmonic mean over directions.", "The distance to the next band is the least at one k-point, among the states within 0.1 eV of the edge.", "Coordinates of k are in the reciprocal axes of the conventional cell.", "The remaining notes are on the crystal's structure and ground state.", "The gap in r²SCAN+rVV10 is typically 20 to 30% too narrow, by our tests."], "structure": {"cell": {"a": 7.32, "b": 4.219, "c": 7.316, "beta": 109.53}, "sites": [["Sr", "1a", 0, 0, 0], ["Sr", "1f", 0, 0.5, 0.5], ["Ca", "1e", 0.5, 0.5, 0], ["Mg", "1g", 0.5, 0, 0.5], ["Se", "2m", 0.2692, 0, 0.7489], ["Se", "2n", 0.2759, 0.5, 0.2671]], "relaxed_in": "r²SCAN+rVV10", "starting_structure": "a calculated one from the Alexandria database"}, "values": {"electron_mass_mₑ": 0.44, "electron_masses_by_direction_mₑ": {"at 14° from [10−1]": 0.41, "across that direction": 0.45}, "electron_density_of_states_mass_mₑ": 0.61, "effective_density_of_conduction_states_at_300_K_per_cm3": 1.2e+19, "conduction_bottom_at": "zone-boundary point k = (0.5, 0.5, −0.5)", "distance_to_the_next_conduction_band_eV": 0.08, "hole_mass_mₑ": 0.74, "hole_masses_by_direction_mₑ": {"at 3° from the normal to the bc plane": 0.52, "across that direction": 0.94}, "hole_density_of_states_mass_mₑ": 0.76, "effective_density_of_valence_states_at_300_K_per_cm3": 1.7e+19, "valence_top_at": "Γ", "distance_to_the_next_valence_band_eV": 0.01}, "ground_state": {"method": "r²SCAN+rVV10", "program": "dft", "energy_above_hull_meV_per_atom": 49, "magnetic_order": "none"}, "run_times": {"this_property": ["r²SCAN+rVV10 single point with band energies, 5 runs (8 atoms, 48 k-points): from 9 s (bands at 78 k-points) to 13 s (bands at 264 k-points) on 16 vCPUs (AMD EPYC), summing to 56 s.", "r²SCAN+rVV10 single point with band energies (8 atoms, 48 k-points, bands at 5 k-points): 10 s on 4 vCPUs (AMD EPYC).", "BoltzTraP2, band interpolation and Boltzmann transport (8 atoms, 5 bands, 604 irreducible k-points): 32 s on 4 vCPUs (AMD EPYC).", "Together these used 18 vCPU-minutes."]}}